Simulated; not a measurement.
{"formula": "K3GeTe3", "space_group": "C2/c", "property": "band gap", "method": {"name": "HSE06, without phonons or spin–orbit coupling, but for the values that name the coupling", "program": "dft", "known_error": "In our tests on 150 semiconductors to which it gave 1 to 4 eV, HSE06 missed the measured gap by 0.3 eV on average, and was up to about 1 eV too narrow in ionic ones."}, "notes": ["HSE06's band edges were sought on its k-mesh, at points where the ground state's bands lie at or near their edges, and where its own levels pointed to a narrower gap. So a place that symmetry doesn't fix is usually taken from those bands, and is only rough.", "The change that spin–orbit coupling makes to the gap is from HSE06 made self-consistent with it.", "In our tests on 16 gaps under 4 eV, HSE06 with the coupling was 0.2 eV narrower than measured on average, and it can be 1 eV narrower in an ionic crystal.", "Coordinates of k are in the reciprocal axes of the conventional cell."], "values": {"band_gap_eV": 1.95, "gap_type": "indirect", "valence_top_at": "zone-boundary point k = (1, 0, 0)", "conduction_bottom_at": "near k = (1, 0, −0.33)", "least_direct_gap_eV": 2.01, "least_direct_gap_at": "near k = (1, 0, −0.33)", "band_gap_with_spin_orbit_eV": 1.87, "least_direct_gap_with_spin_orbit_eV": 1.9}, "structure": {"cell": {"a": 15.949, "b": 13.439, "c": 9.633, "beta": 95.6}, "sites": [["K", "4e", 0, 0.0929, 0.25], ["K", "4e", 0, 0.3987, 0.25], ["K", "8f", 0.0895, 0.293, 0.6338], ["K", "8f", 0.2284, 0.0167, 0.7121], ["Ge", "8f", 0.1786, 0.2556, 0.042], ["Te", "8f", 0.0847, 0.1153, 0.9324], ["Te", "8f", 0.1116, 0.426, 0.9682], ["Te", "8f", 0.1895, 0.2389, 0.3124]], "relaxed_in": "r²SCAN+rVV10", "starting_structure": "a measured one from the Crystallography Open Database"}, "ground_state": {"method": "r²SCAN+rVV10", "program": "dft", "energy_above_hull_meV_per_atom": 0, "band_gap_eV": 1.48, "band_gap_with_spin_orbit_eV": 1.41, "magnetic_order": "none"}, "notes_on_the_results": {"notes": ["At their nearest, the two edges' k-points lie 0.22 Å⁻¹ apart."]}, "run_times": {"this_property": ["HSE06 single point with band energies (28 atoms, 9 k-points, bands at 6 k-points): 40 s on 32 vCPUs (AMD EPYC).", "HSE06 single point with band energies (28 atoms, 4 k-points, bands at 1 k-point): 17 s on 32 vCPUs (AMD EPYC).", "HSE06+SOC single point with band energies (28 atoms, 4 k-points, bands at 1 k-point): 96 s on 32 vCPUs (Intel Xeon).", "Together these used 82 vCPU-minutes."]}}